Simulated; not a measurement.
{"material": "amorphous SiO₂/largely crystalline HfO₂ with an oxide layer of 75% Lu and 25% P", "family": "dipole layers between amorphous silica and largely crystalline hafnia", "design": {"dopant": "Lu", "codopant": "P", "share": 25}, "added_cations_1e14_per_cm2": {"Lu": 5.44, "P": 1.81}, "method": "Learned potentials made this structure. NEP89 quenched the two films, and PET-MAD relaxed them, and then, with every mass set to 25 u, melted the middle of the stack at 5000 K, held it at 3200 K for 4.5 ps, cooled it to 1400 K in 9 ps and then to 100 K, and relaxed it. r²SCAN at 500 eV (PAW, Γ point, dipole correction) then relaxed it for up to 12 steps, towards 0.12 eV/Å. Atoms tagged 0 stayed where the potentials put them, and those tagged 2 moved as one body. The undoped stacks' and crystalline oxides' values were calculated beforehand in the DFT code, with the same PAW files. A threshold shift is the vacuum step of a blank, which is the same stack with a layer of HfO₂, less this stack's. In trials with P alone, no chain of bonds joined the silica to the hafnia in 3 of 16 cells. The shift of such a cell is that of two separate faces with the oxide between them, and not of a bonded gate stack.", "check_against_measurements": "This method missed its check: for six elements, differences between mean shifts were 0.32 V off, where 0.25 was allowed and predicting no change gives 0.44. That supports a large change's direction, and not its size. The other quantities are unchecked. No measured shift was compared for Lu. No measured shift was compared for P.", "limits": "There is no silicon channel, gate metal or fixed charge, and the layer was put at the interface by hand. The potentials have no explicit long-range electrostatics. PET-MAD's energies favour large dipoles more than r²SCAN's do, so it probably exaggerates differences between layers. The slab's free faces can set its gap. The melt's height is fixed by an assumed volume for each oxide, which the added thickness mostly repeats.", "note": "This is one small glass. Its step scatters from glass to glass by 0.6 to 1.2 V, depending on the layer, so only the mean of many is a prediction. A state's shares are as the DFT code divides it among the atoms, and another division would give other shares.", "zero_of_the_shifts": "The blank only adds HfO₂ to HfO₂, which should shift nothing, yet its vacuum step lies 0.26 ± 0.05 V from that of the stack with no layer, for an unknown cause. So the zero of these shifts is unsure by about that much, and those from the blank were mostly more negative than the measured ones.", "threshold_shift_of_all_cells_V": {"mean": -0.301, "standard_error": 0.088, "cells": 125, "mean_from_the_stack_with_no_layer": -0.046}, "r2SCAN": {"vacuum_step_hafnia_less_silica_eV": -1.806, "slab_gap_eV": 3.498, "highest_filled_state_shares": {"Si": 0.0, "O": 0.9, "Hf": 0.02, "P": 0.0, "Lu": 0.08}, "lowest_empty_state_shares": {"Si": 0.0, "O": 0.39, "Hf": 0.6, "P": 0.0, "Lu": 0.0}, "threshold_shift_V": 0.566, "largest_force_left_eV_per_angstrom": 0.187, "dopants": {"Lu": {"effective_coordination_number": 5.52, "oxygen_bond_angstrom": 2.229, "share_of_its_oxygens_on_Si": 0.35, "share_of_its_oxygens_on_Hf": 0.5}, "P": {"effective_coordination_number": 3.96, "oxygen_bond_angstrom": 1.532, "share_of_its_oxygens_on_Si": 0.25, "share_of_its_oxygens_on_Hf": 0.25}}, "Si_O_Si_bridges": 42, "oxygens_on_one_Si": 12, "O_O_bonds": 0}, "structure_from_the_learned_potentials": {"cell_angstrom": [10.5, 10.5, 29.0], "elements": "Si Si O O O O Si Si O Si Si Si O O Si O O O O O Si Si Si O Si Si O O Si Si O Si O O O O O Si Si O O O O O O O O O O O Si O Si O O O Si O O O Si O O O O O O O O Si Si O O O O O Hf Hf Hf O O O Hf O O O O O Hf O Hf O Hf O O O O Hf O O Hf O Hf Hf Hf O O Hf Hf O Hf O O O O O Hf O O O O O Hf Hf Hf O Hf O Hf O O O O O O Hf O O O O O Hf O Hf O O P Lu O O O O Lu O Lu O Lu P O O Lu O O O O Lu", "tags": "1110111010001000001010101001111100010000111001100100101001011110011001011121111112121222212121211222122211121122221211122121211222111122222211211111111111111111111111", "positions_angstrom": [[2.059, 0.448, 12.261], [8.189, 0.996, 9.038], [1.832, 5.685, 9.38], [2.651, 1.291, 7.07], [4.962, 4.63, 15.225], [9.199, 9.496, 12.205], [4.645, 3.236, 16.062], [8.625, 1.405, 5.96], [6.897, 7.913, 12.438], [2.862, 2.906, 7.0], [1.826, 6.92, 8.353], [10.411, 3.842, 5.91], [10.428, 5.954, 15.353], [6.499, 3.457, 7.234], [7.624, 4.631, 7.278], [4.256, 3.054, 6.079], [7.015, 5.874, 6.454], [8.949, 10.359, 5.538], [6.014, 10.263, 11.673], [7.37, 8.236, 5.412], [9.557, 0.456, 11.582], [3.783, 0.12, 7.107], [1.708, 4.097, 9.534], [3.461, 9.398, 6.076], [6.111, 8.73, 11.207], [7.291, 8.768, 8.618], [8.755, 1.414, 7.603], [8.658, 3.771, 13.976], [8.113, 3.132, 12.565], [8.814, 3.885, 9.771], [8.757, 1.626, 12.332], [3.65, 5.488, 14.604], [2.096, 7.242, 5.207], [6.136, 8.044, 7.728], [7.091, 1.838, 5.474], [3.15, 4.486, 13.405], [9.135, 4.276, 6.823], [0.604, 6.722, 5.694], [6.324, 7.329, 6.264], [3.176, 3.6, 8.459], [3.007, 1.812, 12.512], [0.624, 0.826, 11.68], [7.957, 2.474, 9.658], [7.843, 4.937, 8.841], [9.776, 2.42, 5.328], [7.216, 8.191, 10.093], [2.014, 8.208, 9.395], [1.421, 3.504, 6.493], [3.222, 7.095, 7.53], [0.006, 3.789, 9.398], [3.409, 7.758, 6.052], [8.639, 8.682, 7.659], [8.317, 8.417, 13.029], [4.869, 7.239, 5.543], [4.625, 8.324, 10.551], [10.0, 7.893, 5.429], [8.78, 8.806, 6.01], [2.839, 10.035, 11.168], [7.026, 10.352, 8.866], [8.656, 4.154, 11.366], [2.229, 3.353, 12.645], [2.683, 5.661, 15.93], [2.11, 3.694, 11.043], [5.224, 0.85, 6.883], [3.758, 9.966, 8.568], [6.52, 2.908, 12.712], [4.062, 6.964, 14.165], [0.204, 5.249, 5.074], [0.657, 6.54, 7.311], [3.319, 9.106, 9.893], [5.748, 2.313, 6.362], [9.29, 0.313, 9.998], [1.253, 2.226, 16.263], [5.976, 0.652, 18.27], [7.92, 2.425, 23.921], [8.814, 3.405, 16.753], [4.746, 7.61, 19.756], [5.056, 4.12, 19.802], [4.716, 0.795, 19.804], [4.13, 2.018, 15.14], [6.116, 2.722, 16.509], [2.67, 5.93, 23.915], [10.319, 7.467, 19.769], [10.362, 2.428, 23.864], [0.873, 0.465, 18.091], [7.922, 5.924, 23.916], [2.664, 9.429, 23.918], [10.316, 7.68, 21.907], [9.067, 7.677, 23.494], [8.599, 8.052, 18.964], [6.48, 9.425, 22.394], [1.128, 2.336, 20.09], [9.068, 0.674, 23.496], [1.05, 5.913, 20.328], [7.593, 4.171, 22.104], [7.61, 6.1, 16.536], [6.186, 9.436, 20.286], [3.814, 0.676, 23.494], [5.066, 0.675, 21.909], [7.595, 0.672, 22.108], [2.176, 2.341, 18.065], [5.067, 7.674, 21.907], [3.814, 7.678, 23.491], [3.816, 4.177, 23.496], [10.232, 0.815, 19.762], [0.754, 9.38, 20.14], [9.159, 2.638, 19.687], [1.23, 5.93, 22.388], [7.223, 9.468, 18.556], [3.444, 0.631, 17.979], [6.48, 5.924, 22.393], [7.594, 7.676, 22.106], [5.066, 4.175, 21.911], [10.318, 0.676, 21.908], [1.033, 7.528, 18.178], [10.363, 5.929, 23.861], [2.408, 5.984, 17.869], [2.455, 9.394, 16.26], [3.612, 9.451, 19.949], [2.344, 7.68, 22.1], [2.345, 0.679, 22.102], [3.752, 5.671, 19.397], [6.479, 2.422, 22.394], [7.438, 6.183, 18.414], [1.228, 9.429, 22.389], [6.21, 2.367, 20.275], [2.275, 9.344, 18.399], [10.358, 9.429, 23.863], [1.231, 2.428, 22.391], [2.669, 2.429, 23.92], [6.154, 6.035, 20.303], [6.08, 7.744, 18.283], [9.183, 5.654, 19.362], [3.704, 2.556, 19.72], [5.105, 9.425, 23.861], [9.067, 4.173, 23.491], [5.111, 2.425, 23.868], [5.113, 5.929, 23.867], [7.916, 9.425, 23.926], [2.345, 4.178, 22.104], [3.508, 7.743, 18.076], [10.439, 4.167, 19.781], [10.317, 4.174, 21.906], [2.99, 8.643, 14.478], [6.722, 0.855, 14.707], [1.225, 4.269, 18.202], [7.752, 10.39, 15.272], [5.314, 1.191, 13.041], [1.808, 10.225, 13.705], [10.347, 8.544, 15.498], [8.625, 0.363, 18.737], [7.882, 9.168, 14.387], [4.94, 0.361, 16.217], [1.344, 7.431, 13.879], [0.688, 0.182, 15.71], [4.496, 9.899, 14.339], [10.468, 3.779, 15.305], [0.01, 7.295, 14.635], [6.537, 4.339, 18.477], [0.905, 3.171, 13.483], [7.336, 4.319, 15.552], [3.702, 3.556, 17.338], [9.065, 0.566, 15.586], [9.321, 7.237, 13.545], [7.038, 9.782, 16.508], [7.563, 2.391, 18.229]]}, "structure_after_r2SCAN": {"cell_angstrom": [10.5, 10.5, 29.0], "elements": "Si Si O O O O Si Si O Si Si Si O O Si O O O O O Si Si Si O Si Si O O Si Si O Si O O O O O Si Si O O O O O O O O O O O Si O Si O O O Si O O O Si O O O O O O O O Si Si O O O O O Hf Hf Hf O O O Hf O O O O O Hf O Hf O Hf O O O O Hf O O Hf O Hf Hf Hf O O Hf Hf O Hf O O O O O Hf O O O O O Hf Hf Hf O Hf O Hf O O O O O O Hf O O O O O Hf O Hf O O P Lu O O O O Lu O Lu O Lu P O O Lu O O O O Lu", "tags": "1110111010001000001010101001111100010000111001100100101001011110011001011121111112121222212121211222122211121122221211122121211222111122222211211111111111111111111111", "positions_angstrom": [[2.101, 0.336, 12.178], [8.195, 0.979, 9.019], [1.84, 5.67, 9.364], [2.651, 1.291, 7.07], [5.003, 4.302, 15.188], [9.242, 9.362, 12.022], [4.811, 2.838, 15.929], [8.625, 1.405, 5.96], [6.904, 7.81, 12.367], [2.862, 2.906, 7.0], [1.826, 6.92, 8.353], [10.411, 3.842, 5.91], [10.574, 5.726, 14.927], [6.499, 3.457, 7.234], [7.624, 4.631, 7.278], [4.256, 3.054, 6.079], [7.015, 5.874, 6.454], [8.949, 10.359, 5.538], [6.06, 10.174, 11.544], [7.37, 8.236, 5.412], [9.643, 0.321, 11.433], [3.783, 0.12, 7.107], [1.719, 4.079, 9.491], [3.461, 9.398, 6.076], [6.126, 8.63, 11.142], [7.291, 8.768, 8.618], [8.755, 1.414, 7.603], [8.972, 3.528, 13.885], [8.283, 2.983, 12.516], [8.836, 3.862, 9.736], [8.839, 1.474, 12.201], [3.676, 5.142, 14.603], [2.096, 7.242, 5.207], [6.136, 8.044, 7.728], [7.091, 1.838, 5.474], [3.298, 4.28, 13.273], [9.135, 4.276, 6.823], [0.604, 6.722, 5.694], [6.324, 7.329, 6.264], [3.176, 3.6, 8.459], [3.084, 1.673, 12.372], [0.706, 0.701, 11.498], [7.961, 2.45, 9.646], [7.843, 4.937, 8.841], [9.776, 2.42, 5.328], [7.275, 8.131, 10.06], [2.01, 8.198, 9.383], [1.421, 3.504, 6.493], [3.222, 7.095, 7.53], [0.015, 3.772, 9.342], [3.409, 7.758, 6.052], [8.639, 8.682, 7.659], [8.413, 8.214, 12.801], [4.869, 7.239, 5.543], [4.664, 8.21, 10.46], [10.0, 7.893, 5.429], [8.78, 8.806, 6.01], [2.925, 9.884, 11.173], [7.026, 10.352, 8.866], [8.708, 4.074, 11.343], [2.319, 3.2, 12.534], [2.59, 5.061, 15.834], [2.13, 3.605, 10.969], [5.224, 0.85, 6.883], [3.758, 9.966, 8.568], [6.704, 2.821, 12.867], [4.0, 6.676, 14.325], [0.204, 5.249, 5.074], [0.657, 6.54, 7.311], [3.36, 9.035, 9.849], [5.748, 2.313, 6.362], [9.347, 0.248, 9.861], [1.404, 1.836, 16.06], [5.962, 0.221, 17.929], [7.936, 1.974, 23.604], [8.97, 3.145, 16.637], [4.749, 7.142, 19.474], [5.057, 3.641, 19.452], [4.751, 0.344, 19.519], [4.228, 1.649, 15.002], [6.32, 2.347, 16.184], [2.686, 5.479, 23.598], [10.286, 7.05, 19.472], [10.378, 1.977, 23.547], [0.871, 0.03, 17.813], [7.938, 5.473, 23.599], [2.679, 8.978, 23.601], [10.331, 7.23, 21.59], [9.082, 7.226, 23.177], [8.583, 7.622, 18.66], [6.495, 8.974, 22.076], [1.129, 1.905, 19.794], [9.083, 0.223, 23.179], [1.09, 5.488, 19.954], [7.609, 3.72, 21.787], [7.641, 5.758, 16.267], [6.194, 9.008, 19.979], [3.83, 0.225, 23.177], [5.082, 0.224, 21.592], [7.611, 0.222, 21.791], [2.243, 1.914, 17.885], [5.082, 7.223, 21.59], [3.83, 7.227, 23.174], [3.832, 3.726, 23.178], [10.231, 0.366, 19.476], [0.772, 8.944, 19.865], [9.168, 2.174, 19.436], [1.246, 5.479, 22.071], [7.191, 9.025, 18.238], [3.437, 0.196, 17.803], [6.496, 5.473, 22.076], [7.61, 7.225, 21.789], [5.082, 3.724, 21.594], [10.333, 0.225, 21.591], [0.978, 7.158, 17.875], [10.378, 5.478, 23.544], [2.322, 5.59, 17.771], [2.646, 9.106, 16.016], [3.619, 8.989, 19.692], [2.36, 7.229, 21.782], [2.361, 0.228, 21.785], [3.751, 5.232, 19.178], [6.495, 1.971, 22.077], [7.446, 5.756, 18.136], [1.243, 8.978, 22.072], [6.238, 1.913, 19.949], [2.289, 8.914, 18.162], [10.374, 8.978, 23.546], [1.246, 1.977, 22.074], [2.684, 1.978, 23.602], [6.159, 5.586, 20.003], [6.055, 7.29, 18.0], [9.17, 5.252, 19.151], [3.701, 2.074, 19.582], [5.12, 8.974, 23.544], [9.083, 3.722, 23.174], [5.126, 1.974, 23.55], [5.128, 5.478, 23.55], [7.931, 8.974, 23.609], [2.36, 3.727, 21.787], [3.467, 7.291, 17.832], [10.39, 3.721, 19.445], [10.332, 3.723, 21.588], [2.926, 8.36, 14.178], [6.775, 0.378, 14.432], [1.215, 3.807, 17.9], [7.75, 9.965, 15.123], [5.378, 1.061, 12.933], [1.761, 10.104, 13.584], [10.704, 8.25, 15.005], [8.598, -0.11, 18.532], [8.209, 8.791, 14.289], [4.777, -0.18, 15.956], [1.469, 7.087, 13.267], [0.658, -0.121, 15.524], [4.428, 9.58, 13.95], [10.716, 3.581, 15.268], [0.187, 6.993, 14.116], [6.6, 3.897, 18.205], [1.039, 2.966, 13.409], [7.462, 3.962, 15.283], [3.95, 3.043, 17.299], [8.973, 0.182, 15.673], [9.449, 6.99, 13.102], [6.904, 9.242, 16.201], [7.625, 1.941, 17.91]]}, "run_times": ["melt and quench of 2 cells with the learned potential PET-MAD, 64 runs (166 atoms): 4,031 to 7,036 s each on 4 vCPUs (AMD EPYC).", "r²SCAN relaxation, 126 runs (166 atoms): 109 to 1,159 s each on 16 vCPUs (AMD EPYC, Intel Xeon).", "HSE06 single point, 4 runs (166 atoms): 487 to 1,197 s each on 16 vCPUs (AMD EPYC, Intel Xeon)."]}